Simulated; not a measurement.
{"formula": "Bi2PdAuO6", "space_group": "P2_1/c", "property": "Bader charges", "method": {"name": "r²SCAN, with Bader's analysis of the density", "program": "our DFT code", "known_error": "In our tests on over 100 crystals, our DFT code's and VASP's mean charges of an element differed by 0.01 e in the median, and by about 0.3 e at most, in perchlorates, where our DFT code's match a calculation with all the electrons."}, "notes": ["Sites are numbered by element in the order of the structure's list, and are given only where an element's atoms differ by 0.05 e or more.", "A Bader charge is not an oxidation state: in a salt it's usually smaller, and in an alloy it also counts how the atoms share the space.", "Our own script averages the atoms' charges, and gives any maximum of the density on a bond between two like atoms of a non-metal or metalloid to those atoms.", "The values leave out spin–orbit coupling.", "The remaining notes are on the crystal's structure and ground state.", "r²SCAN can choose the wrong magnetic order, or give one to a crystal that really has none."], "caution": "The crystal's structure or ground state is in some doubt; see the notes after the results.", "structure": {"cell": {"a": 5.528, "b": 5.502, "c": 10.871, "beta": 119.91}, "sites": [["Bi", "4e", 0.2894, 0.0419, 0.7886], ["Pd", "2a", 0, 0, 0], ["Au", "2d", 0.5, 0, 0.5], ["O", "4e", 0.0866, 0.1044, 0.1946], ["O", "4e", 0.3273, 0.7065, 0.0924], ["O", "4e", 0.3228, 0.1798, -0.0035]], "relaxed_in": "r²SCAN", "starting_structure": "a calculated one from the Alexandria database"}, "values": {"mean_charges_e": {"Bi": 1.95, "Pd": 1.31, "Au": 1.08, "O": -1.05}, "charges_of_unlike_sites_e": {"O1": -1.11, "O2": -1.01, "O3": -1.02}, "mean_basin_volumes_Å3": {"Bi": 18.9, "Pd": 12.7, "Au": 17.9, "O": 12.5}}, "ground_state": {"method": "r²SCAN", "program": "our DFT code", "energy_above_hull_meV_per_atom": 114, "magnetic_order": "antiferromagnetic"}, "notes_on_the_results": {"notes": ["The remaining notes are on the crystal's structure and ground state.", "The ground state's band edges weren't searched for again with spin–orbit coupling, so its gap with that may be too wide.", "Without a U, the gap in r²SCAN of a compound with moments on an open d shell can be several times too narrow."]}, "run_times": {"this_property": ["Our DFT code, r²SCAN single point with Bader charges (40 atoms, 189 k-points, spin-polarised): 3.5 min on 16 vCPUs (AMD EPYC)."]}}